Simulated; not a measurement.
{"series": "Ions by the loss of O2CH from MMe(O2CH), in the gas", "what_changes": "the central atom, M", "about": "These values are gathered from the members' own records, and the series may have further members that aren't given here. A pair of members is compared in the methods that have both. The methods disagree on it if two put it in opposite orders, each by more than any stated margin, and it's otherwise too close to tell if one is within that margin. Signs are counted likewise. A percentage is null where the mean size is within the margin. Agreement between methods doesn't show that they're right.", "quantities": [{"quantity": "the threshold at 0 K of dissociative attachment, with the electron on what is lost, in eV", "methods_and_checks": ["A threshold is the least energy that an electron has to bring for the parts at rest, with no barrier or resonance calculated, and a negative one means that the step gives out energy. Single points in PySCF, in a triple-zeta basis with diffuse functions (quadruple zeta for CCSD(T)), on ωB97X-D3(BJ) structures, with a shared spin–orbit shift and, unless the value is vertical, zero-point energy. A member may never have been made. Each ion has the lowest form that any start reached. Other isomers weren't searched for, and may lie lower. Thresholds of attachment aren't checked against measurements."], "members": [{"member": "e⁻ + ZnMe(O2CH) → ZnMe + O2CH⁻", "ωB97M-V": 1.18, "PBE0-D3(BJ)": 1.08, "r²SCAN-D4": 1.11, "B2GP-PLYP-D3(BJ)": 1.14, "CCSD(T)": 1.35}, {"member": "e⁻ + AlMe(O2CH) → AlMe + O2CH⁻", "ωB97M-V": 0.59, "PBE0-D3(BJ)": 0.84, "r²SCAN-D4": 1.04, "B2GP-PLYP-D3(BJ)": 0.75, "CCSD(T)": 0.72}, {"member": "e⁻ + GaMe(O2CH) → GaMe + O2CH⁻", "ωB97M-V": -0.36, "PBE0-D3(BJ)": -0.25, "r²SCAN-D4": -0.08, "B2GP-PLYP-D3(BJ)": -0.28, "CCSD(T)": -0.31}, {"member": "e⁻ + InMe(O2CH) → InMe + O2CH⁻", "ωB97M-V": -0.46, "PBE0-D3(BJ)": -0.44, "r²SCAN-D4": -0.26, "B2GP-PLYP-D3(BJ)": -0.51, "CCSD(T)": -0.49}], "agreement": {"margin": 0.05, "all methods": {"on_each_member's_sign": {"agree": 4, "disagree": 0}, "on_each_pair's_order": {"agree": 6, "disagree": 0}}, "PBE0-D3(BJ) against ωB97M-V": {"on_each_member's_sign": {"agree": 4, "disagree": 0}, "on_each_pair's_order": {"agree": 6, "disagree": 0}, "mean_difference": 0.07, "mean_absolute_difference_as_percent_of_the_mean_size": 18.5, "mean_absolute_difference_in_changes_between_members_as_percent_of_their_mean_size": 19.4}, "r²SCAN-D4 against ωB97M-V": {"on_each_member's_sign": {"agree": 4, "disagree": 0}, "on_each_pair's_order": {"agree": 6, "disagree": 0}, "mean_difference": 0.215, "mean_absolute_difference_as_percent_of_the_mean_size": 38.6, "mean_absolute_difference_in_changes_between_members_as_percent_of_their_mean_size": 27.9}, "B2GP-PLYP-D3(BJ) against ωB97M-V": {"on_each_member's_sign": {"agree": 4, "disagree": 0}, "on_each_pair's_order": {"agree": 6, "disagree": 0}, "mean_difference": 0.0375, "mean_absolute_difference_as_percent_of_the_mean_size": 12.7, "mean_absolute_difference_in_changes_between_members_as_percent_of_their_mean_size": 12.8}, "CCSD(T) against ωB97M-V": {"on_each_member's_sign": {"agree": 4, "disagree": 0}, "on_each_pair's_order": {"agree": 6, "disagree": 0}, "mean_difference": 0.08, "mean_absolute_difference_as_percent_of_the_mean_size": 14.7, "mean_absolute_difference_in_changes_between_members_as_percent_of_their_mean_size": 11.6}}}, {"quantity": "the threshold at 0 K of dissociative ionisation, in eV", "methods_and_checks": ["A threshold is the least energy that an electron has to bring for the parts at rest, with no barrier or resonance calculated, and a negative one means that the step gives out energy. Single points in PySCF, in a triple-zeta basis with diffuse functions (quadruple zeta for CCSD(T)), on ωB97X-D3(BJ) structures, with a shared spin–orbit shift and, unless the value is vertical, zero-point energy. A member may never have been made. Each ion has the lowest form that any start reached. Other isomers weren't searched for, and may lie lower. The check that follows covers only the members that are marked as within it. On 16 measured thresholds of dissociative ionisation (of halomethanes, three hydrides and three carbonyls), ωB97M-V is off by a mean of 0.25 eV (2.1%), which passes the limit of 3% that was set beforehand, as do its trends."], "members": [{"member": "e⁻ + ZnMe(O2CH) → ZnMe⁺ + O2CH + 2 e⁻", "ωB97M-V": 11.93, "PBE0-D3(BJ)": 11.72, "r²SCAN-D4": 11.76, "B2GP-PLYP-D3(BJ)": 11.99, "CCSD(T)": 12.16}, {"member": "e⁻ + AlMe(O2CH) → AlMe⁺ + O2CH + 2 e⁻", "ωB97M-V": 11.83, "PBE0-D3(BJ)": 11.82, "r²SCAN-D4": 11.8, "B2GP-PLYP-D3(BJ)": 12.03, "CCSD(T)": 12.15}, {"member": "e⁻ + GaMe(O2CH) → GaMe⁺ + O2CH + 2 e⁻", "ωB97M-V": 10.96, "PBE0-D3(BJ)": 10.81, "r²SCAN-D4": 10.85, "B2GP-PLYP-D3(BJ)": 11.1, "CCSD(T)": 11.15}, {"member": "e⁻ + InMe(O2CH) → InMe⁺ + O2CH + 2 e⁻", "ωB97M-V": 10.44, "PBE0-D3(BJ)": 10.19, "r²SCAN-D4": 10.2, "B2GP-PLYP-D3(BJ)": 10.42, "CCSD(T)": 10.5}], "agreement": {"margin": 0.05, "all methods": {"on_each_member's_sign": {"agree": 4, "disagree": 0}, "on_each_pair's_order": {"agree": 5, "disagree": 1}}, "PBE0-D3(BJ) against ωB97M-V": {"on_each_member's_sign": {"agree": 4, "disagree": 0}, "on_each_pair's_order": {"agree": 5, "disagree": 1}, "mean_difference": -0.155, "mean_absolute_difference_as_percent_of_the_mean_size": 1.4, "mean_absolute_difference_in_changes_between_members_as_percent_of_their_mean_size": 14.6}, "r²SCAN-D4 against ωB97M-V": {"on_each_member's_sign": {"agree": 4, "disagree": 0}, "on_each_pair's_order": {"agree": 5, "disagree": 0, "too_close_to_tell": 1}, "mean_difference": -0.138, "mean_absolute_difference_as_percent_of_the_mean_size": 1.2, "mean_absolute_difference_in_changes_between_members_as_percent_of_their_mean_size": 12.9}, "B2GP-PLYP-D3(BJ) against ωB97M-V": {"on_each_member's_sign": {"agree": 4, "disagree": 0}, "on_each_pair's_order": {"agree": 5, "disagree": 0, "too_close_to_tell": 1}, "mean_difference": 0.095, "mean_absolute_difference_as_percent_of_the_mean_size": 0.9, "mean_absolute_difference_in_changes_between_members_as_percent_of_their_mean_size": 13.9}, "CCSD(T) against ωB97M-V": {"on_each_member's_sign": {"agree": 4, "disagree": 0}, "on_each_pair's_order": {"agree": 5, "disagree": 0, "too_close_to_tell": 1}, "mean_difference": 0.2, "mean_absolute_difference_as_percent_of_the_mean_size": 1.8, "mean_absolute_difference_in_changes_between_members_as_percent_of_their_mean_size": 15.4}}}, {"quantity": "the threshold at 0 K of dissociative attachment, with the electron on what remains, in eV", "methods_and_checks": ["A threshold is the least energy that an electron has to bring for the parts at rest, with no barrier or resonance calculated, and a negative one means that the step gives out energy. Single points in PySCF, in a triple-zeta basis with diffuse functions (quadruple zeta for CCSD(T)), on ωB97X-D3(BJ) structures, with a shared spin–orbit shift and, unless the value is vertical, zero-point energy. A member may never have been made. Each ion has the lowest form that any start reached. Other isomers weren't searched for, and may lie lower. Thresholds of attachment aren't checked against measurements."], "members": [{"member": "e⁻ + ZnMe(O2CH) → ZnMe⁻ + O2CH", "ωB97M-V": 3.87, "PBE0-D3(BJ)": 3.67, "r²SCAN-D4": 3.59, "B2GP-PLYP-D3(BJ)": 3.99, "CCSD(T)": 4.07}, {"member": "e⁻ + InMe(O2CH) → InMe⁻ + O2CH", "ωB97M-V": 2.93, "PBE0-D3(BJ)": 2.68, "r²SCAN-D4": 2.64, "B2GP-PLYP-D3(BJ)": 2.99, "CCSD(T)": 2.93}], "agreement": {"margin": 0.05, "all methods": {"on_each_member's_sign": {"agree": 2, "disagree": 0}, "on_each_pair's_order": {"agree": 1, "disagree": 0}}, "PBE0-D3(BJ) against ωB97M-V": {"on_each_member's_sign": {"agree": 2, "disagree": 0}, "on_each_pair's_order": {"agree": 1, "disagree": 0}, "mean_difference": -0.225, "mean_absolute_difference_as_percent_of_the_mean_size": 6.6, "mean_absolute_difference_in_changes_between_members_as_percent_of_their_mean_size": 5.3}, "r²SCAN-D4 against ωB97M-V": {"on_each_member's_sign": {"agree": 2, "disagree": 0}, "on_each_pair's_order": {"agree": 1, "disagree": 0}, "mean_difference": -0.285, "mean_absolute_difference_as_percent_of_the_mean_size": 8.4, "mean_absolute_difference_in_changes_between_members_as_percent_of_their_mean_size": 1.1}, "B2GP-PLYP-D3(BJ) against ωB97M-V": {"on_each_member's_sign": {"agree": 2, "disagree": 0}, "on_each_pair's_order": {"agree": 1, "disagree": 0}, "mean_difference": 0.09, "mean_absolute_difference_as_percent_of_the_mean_size": 2.6, "mean_absolute_difference_in_changes_between_members_as_percent_of_their_mean_size": 6.4}, "CCSD(T) against ωB97M-V": {"on_each_member's_sign": {"agree": 2, "disagree": 0}, "on_each_pair's_order": {"agree": 1, "disagree": 0}, "mean_difference": 0.1, "mean_absolute_difference_as_percent_of_the_mean_size": 2.9, "mean_absolute_difference_in_changes_between_members_as_percent_of_their_mean_size": 21.3}}}]}